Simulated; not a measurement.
{"formula": "CoPt", "space_group": "P4/mmm", "property": "orbital make-up of the electronic states", "method": {"name": "r²SCAN, with Löwdin's projections of the states", "program": "our DFT code", "known_error": "In our tests on 61 crystals, our DFT code and VASP agreed within 0.05 eV on a centre and 1 point on a share nine times in ten, but another choice of orbitals often changes a share by 10 to 60% of itself, and typically moves a centre by 0.1 eV, or by 0.3 for an early metal's d and 0.7 for a metal's p."}, "notes": ["Our DFT code projects the states on free atoms' orbitals, made orthogonal by Löwdin's method, and our own script averages over energy, so counts and shares are approximate.", "A shell's centre is the mean energy of the middle 80% of its filled states, over all its element's atoms, and its marks are the means around their 10% and 90% points. Its count includes its share of the bonds, so a formally empty shell has one too.", "Energies are from the Fermi level, and states are counted down to −12 eV. A shell may have gaps between its marks, so its centre is a mean and needn't be a level. Weight in a distant band can pull a mark far out, and the centre too.", "Densities of states are of both spins, and are converged to about 5%, except beside narrow peaks and in dips. Those at the Fermi level are averaged over about 0.1 eV, so beside a steep edge they take in its tail.", "The rest of the states lies in shells that aren't named, such as most elements' outer s, or in no orbital, as between the atoms. Most metals' empty p shells aren't projected on, so their neighbours' counts and shares take in part of that weight.", "These states are calculated without spin–orbit coupling, which would split Pt 5d.", "The remaining notes are on the crystal's structure and ground state.", "r²SCAN puts the magnetic metals Cr, Fe and Co too low in energy beside many of their compounds, so one that has been made can seem unstable, most of all where that element is among its competing phases.", "r²SCAN can give a metal moments that are too large, or that the real one lacks, and can choose the wrong order."], "structure": {"cell": {"a": 2.675, "c": 3.732}, "sites": [["Co", "1a", 0, 0, 0], ["Pt", "1d", 0.5, 0.5, 0.5]], "relaxed_in": "r²SCAN", "starting_structure": "a measured one from the Crystallography Open Database"}, "values": {"filled_shells": {"Co 3d": {"electrons_per_atom": 7.6, "centre_eV": -2.76, "lower_mark_eV": -5.2, "upper_mark_eV": -0.6}, "Pt 5d": {"electrons_per_atom": 9.0, "centre_eV": -3.81, "lower_mark_eV": -6.2, "upper_mark_eV": -1.3}}, "states_at_the_fermi_level_per_eV_per_atom": 0.7, "mean_states_per_eV_per_atom_in_ranges_from_the_fermi_level": {"−1.5 to 0 eV": 1.17, "−0.3 to 0 eV": 0.89, "0 to 0.3 eV": 0.71, "0 to 1.5 eV": 0.91}, "shares_at_the_fermi_level_percent": {"Co 3d": 67, "Pt 5d": 20, "the rest": 13}, "states_at_the_fermi_level_per_eV_per_atom_of_its_element": {"Co 3d": 0.95, "Pt 5d": 0.27}}, "ground_state": {"method": "r²SCAN", "program": "our DFT code", "energy_above_hull_meV_per_atom": 3, "magnetic_order": "ferromagnetic"}, "notes_on_the_results": {"notes": ["Within 1.5 eV of the Fermi level the density of states, per eV and atom and averaged over about 0.1 eV, is highest (1.76) at −1.20 eV. Within 1.5 eV of the Fermi level it is lowest (0.55) at the upper end of that range."]}, "run_times": {"this_property": ["Our DFT code, r²SCAN single point with density of states (2 atoms, 1,690 k-points, 10,368-point k-mesh for the density of states, spin-polarised): 19 s on 4 vCPUs (AMD EPYC)."]}}